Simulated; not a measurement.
{"formula": "Na2CaCuF6", "space_group": "P2_1/c", "property": "relaxed structure and formation energy", "method": {"name": "r²SCAN+U (U = 3 eV on Cu)", "program": "dft", "known_error": "On oxides, oxysalts and halides of mono- and divalent Cu in our tests, each left out of the fit of its elements' energies, it missed measured formation enthalpies by 0.02 eV per atom on average. Its competing phases and elements may have used any of our builds. Put on one zero, their energies agreed within 0.13 meV per atom in nine of ten, but about one magnetic run in fifty ended in another state."}, "notes": ["A learned potential took the relaxation's first steps, and DFT finished it. No distortion of lower symmetry was looked for, except any that an order of spins or orbitals brings, so the crystal may be unstable against one.", "The hull is built from a list of measured and predicted phases of these elements, in the same method. Most of those were relaxed by a learned potential and then loosely by DFT, which in a few left the potential's cell as it was.", "The energies of the metals with a U, and of O₂, F₂ and Cl₂, each have a shift that is fitted to measured formation enthalpies.", "A label such as F1 counts that element's sites, in the structure's order.", "The formation energy is relative to bcc Na, fcc Ca, Cu's fitted energy and F₂'s fitted energy.", "Our list of phases has no other structure of this formula, so none was compared.", "In our tests on five chlorides and bromides, the gap in r²SCAN with a U was up to 1.5 eV too narrow. We have tested no fluoride, whose gap may be several eV too narrow.", "r²SCAN+U can choose the wrong magnetic order, or give one to a crystal that really has none."], "caution": "Some of these results are doubtful; see the notes after them.", "structure": {"cell": {"a": 5.468, "b": 5.647, "c": 9.697, "beta": 120.68}, "sites": [["Na", "4e", 0.2846, 0.0601, 0.7589], ["Ca", "2a", 0, 0, 0], ["Cu", "2d", 0.5, 0, 0.5], ["F", "4e", 0.1127, 0.0686, 0.2508], ["F", "4e", 0.2963, 0.6876, 0.0753], ["F", "4e", 0.3918, 0.2164, 0.0676]], "relaxed_in": "r²SCAN+U (U = 3 eV on Cu)", "before_relaxation": {"source": "a calculated one from the Alexandria database", "space_group": "P2_1/c", "cell": {"a": 5.543, "b": 5.693, "c": 9.969, "beta": 119.8}, "sites": [["Na", "4e", 0.2831, 0.0563, 0.7598], ["Ca", "2a", 0, 0, 0], ["Cu", "2d", 0.5, 0, 0.5], ["F", "4e", 0.1058, 0.0717, 0.2425], ["F", "4e", 0.3007, 0.6884, 0.0771], ["F", "4e", 0.3892, 0.2182, 0.0648]]}}, "values": {"formation_energy_eV_per_atom": -3.001, "energy_above_hull_meV_per_atom": 55, "band_gap_eV": 3.04, "gap_is_direct": false, "least_direct_gap_eV": 3.07, "density_g_per_cm3": 3.4, "volume_Å3_per_atom": 12.87, "magnetic_order": "ferromagnetic", "kind_of_order_is_decided_in_this_method": false, "net_moment_μB_per_formula_unit": 1.0, "dimensions_of_bonding": 3, "is_polar": false, "nearest_neighbours_Å": {"Cu–F": 1.93, "Ca–F": 2.22, "Na–F": 2.25}, "neighbours": {"Na": "7 F (6 at 2.25 to 2.55 and 1 at 2.88 Å) [1 more F at 3.26 Å]", "Ca": "6 F (2 at 2.22 and 4 at 2.25 Å) [CaF₆ octahedron, angles 84 to 96°]", "Cu": "6 F (4 at 1.93 and 2 at 2.29 Å) [CuF₆ octahedron, uneven bonds, angles 85 to 95°]", "F1": "1 Ca at 2.22 Å, 2 Na at 2.25 and 2.28 Å and 1 Cu at 2.29 Å", "F2": "1 Cu at 1.93 Å, 1 Ca at 2.25 Å and 2 Na at 2.29 and 2.47 Å", "F3": "1 Cu at 1.93 Å, 1 Ca at 2.25 Å and 3 Na (1 at 2.32, 1 at 2.55 and 1 at 2.88 Å)"}, "shortest_distances_of_other_pairs_Å": {"Na–Cu": 3.2, "Na–Ca": 3.3, "Na–Na": 3.74, "Ca–Cu": 3.93}, "lowest_mixture_of_other_formulas": [{"formula": "Na2CuF4", "space_group": "P2_1/c", "share_of_atoms": 0.7, "formation_energy_eV_per_atom": -2.542, "structure_is_from": "the Materials Project"}, {"formula": "CaF2", "space_group": "Fm-3m", "share_of_atoms": 0.3, "formation_energy_eV_per_atom": -4.259, "structure_is_from": "the Materials Project"}], "energy_above_that_mixture_meV_per_atom": 55}, "notes_on_the_results": {"notes": ["The lowest orders that were compared lie within 1 meV per magnetic atom of each other, so in this method the crystal would order only below about 10 K, if at all, unless other pairs of spins couple more strongly.", "Through its 7 F, Na shares a face with 1 Cu, edges with 3 Na, 3 Ca and 1 Cu, and corners with 4 Na, 1 Ca and 2 Cu. Through its 6 F, Ca shares edges with 6 Na, and corners with 2 Na and 6 Cu. Through its 6 F, Cu shares faces with 2 Na, edges with 2 Na, and corners with 4 Na and 6 Ca.", "The magnetic order is undecided, since the lowest states are too close to rank with confidence.", "Occupations of the d shells' natural orbitals, out of 1 for each spin, with U = 3 eV on Cu: Cu, majority 1.00 × 3, 0.99 × 2 and minority 1.00 × 3, 0.99, 0.20.", "The electrons with a U may settle in several states, and this is the lowest that a search found in this cell.", "The band gap is indirect, from the zone-boundary point k = (0, 0.5, 0.5) to the zone-boundary point k = (0.5, 0.5, −0.5). Both edges of the gap belong to the minority spin. The least direct gap within one spin lies at the zone-boundary point k = (0.5, 0.5, 0). Here k is in the reciprocal axes of the conventional cell."]}, "run_times": {"relaxation_and_ground_state": ["The learned potential PET-MAD, first guess at the structure, which DFT may not use (20 atoms): 14 s on 4 vCPUs (AMD EPYC).", "r²SCAN+U single point, 9 runs (20 atoms): from 10 s (24 k-points, light settings) to 36 s (24 k-points, spin-polarised, light settings) on 4 vCPUs (Intel Xeon), summing to 3.7 min.", "r²SCAN+U single point, 8 runs (spin-polarised): from 8 s (40 atoms, 12 k-points, light settings) to 47 s (20 atoms, 168 k-points) on 16 vCPUs, summing to 2.8 min.", "r²SCAN+U search for the lowest filling of the orbitals, 2 runs (20 atoms, 12 k-points, spin-polarised, light settings): 20 to 92 s each on 4 vCPUs (Intel Xeon).", "r²SCAN+U relaxation (20 atoms, 36 k-points, spin-polarised, 6 steps): 15 s on 16 vCPUs (Intel Xeon).", "r²SCAN+U single point with band energies, 3 runs (20 atoms, 168 k-points, spin-polarised): from 26 s (bands at 80 k-points) to 39 s (bands at 93 k-points) on 16 vCPUs, summing to 97 s.", "Together these used 97 vCPU-minutes."]}}